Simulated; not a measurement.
{"property": "capture of carriers at a defect's level", "host": "crystalline InGaZnO₄, with Ga and Zn ordered in rows", "formula": "InGaZnO4", "space_group": "P2/m", "defect": "N on a site of O", "symbol": "N_O", "level": "(+1/0)", "lies_on": "site 3 of O's 4 kinds (2 Ga and 2 Zn at a mean 2.03 Å in the crystal)", "method": "Every value is calculated by DFT, and not measured, in our plane-wave PAW DFT code. Each is under its method's name: the screened hybrid HSE06; DD-r²SCAN, which is r²SCAN with a share of 1/ε∞ = 0.247 of unscreened exact exchange; the middle-range hybrid HISS; or plain r²SCAN, whose gap is too narrow. The cell has 168 sites, on r²SCAN's lattice, with one mean-value k-point and smooth cutoffs centred on 510 eV (HSE06 and HISS) and 540 eV (DD-r²SCAN and r²SCAN). Each charge's start came from a search of many sites, shapes and spins in r²SCAN and HSE06, on an earlier build. HSE06 relaxed those starts. To find two states that a downhill path joins, one charge's structure is then given the other charge and relaxed. Each method relaxed both states at those spins, and followed each along the line through the minima, with closed shells kept unpolarised. Lower electronic states were searched for at both minima's structures, and not at the other points. The points take a looser SCF tolerance than the default, which moved a test's energy by under 0.2 meV. Where the carrier leaves its orbital on the defect, the difference of the two curves is extended as a straight line. Levels have Kumagai and Oba's correction (Phys. Rev. B 89, 195205), and count from that method's own band edges. The ions beyond the cell are added, as a second vibration that a point charge displaces, to the relaxation energies, Huang–Rhys factors, light, barriers and cross-sections. Cross-sections follow Alkauskas, Yan and Van de Walle (Phys. Rev. B 90, 075202), on each method's anharmonic curves. All take HSE06's electron–phonon coupling with the bands within 26 meV of the edge, uncorrected for the cell's charge, and a point charge's Sommerfeld factor at HSE06's harmonic mean mass. That analysis is by our own code. There is no spin–orbit coupling, dispersion term, vibrational entropy or narrowing of the gap by vibrations.", "lab_check": {"result": "This kind missed most of the marks that were set before it was compared with measurements. Only its levels passed. The figures are HSE06's, mostly for Si, Ge and GaN, and no gate oxide or silicon nitride was checked.", "levels": "Passed in HSE06 and DD-r²SCAN, and missed in the other two. 55 of 57 were found, and missed by 0.13 eV on average (10% of the gap), and by up to 0.67. DD-r²SCAN's missed by 0.13, HISS's by 0.18 and r²SCAN's by 0.28. Differences within a host missed by 0.14 eV, which is 90% of their mean size, though those over 0.2 eV had the right sign in 93% of pairs. The only three in oxides (Ga₂O₃ and ZnO) were all about 0.4 eV too shallow (34 to 71% of their depth). HSE06's gaps of GaN and AlN are 8% too narrow, and the other hybrids' 5 to 16% too wide. Oxides' gaps may be further off.", "relaxation_energies": "Missed. 20 were too large by 0.17 eV on average (53% of the measured mean), as an offset and not a factor, and the other hybrids' were larger still. In GaN about 0.07 eV of that comes from how the measured ones are defined. Changes within a host were good to 28%, and those over 0.1 eV had the right sign in 96% of pairs. Ten phonon energies were 37% too low, largely as they leave out the ions beyond the cell.", "light": "Missed. All 16 energies were too low, by 0.45 eV on average (17%; DD-r²SCAN's missed by 12% and HISS's by 11%) and by up to 1.3 in ZnO, though changes over 0.2 eV within a host all had the right sign. Ten widths in GaN were within 11% on average, but their order was unreliable.", "cross_sections": "Missed badly. 30 of 44 got a value. The 16 that release under three times their relaxation energy were off by a median factor of 10, and by up to 10⁵. The other 14 were off by a median factor of about 6,000, and by up to 10¹⁰ or more, nearly all too low, as were all 7 at attractive centres.", "barriers": "Missed. The cross-sections' own had a value for only 11, which missed by 0.02 eV on average, or as much as their size. Of the 16 classical barriers on the curves, 8 were under 0.1 eV, and the rest were 0.12 to 2.3 eV. So a high barrier or a small cross-section here doesn't show that the real capture is slow."}, "known_error": "A random sample, of 69 levels of 25 defects, was repeated in HSE06 in a cell about twice as large, at one k-point. In gaps over 2 eV the levels moved by 0.3% of the gap on average, the relaxation energies by 1.5% of their mean and the barriers by 5% of theirs. In narrower gaps those were 1.3%, 7% and 27%, the last mostly in a few cases. Cross-sections typically moved under twofold, but at worst by over 10⁵ (in Ge). By the later, fuller set of those repeats, about one in nine distances between the minima, and one in seven Huang–Rhys factors, moved by 10% or more. Searching 26 crossings in all coordinates changed their barriers by about 20% of their mean, and lowered 5 by over 0.1 eV. In a small cell, VASP's HSE06 repeated 172 sums of the two relaxation energies to 0.3% of their mean in the wider gaps, and to 0.5% in the narrower. In one more it ended in another electronic state, and was 55% higher. A barrier that rests on an extended curve is rough. Searching 61 defects again, with three times the random moves, found a lower state at 7 of their 183 stable charges (4%).", "definitions": "Q is the mass-weighted distance along the straight line from the higher charge's minimum (x = 0) to the lower's (x = 1). A charge's relaxation energy is its energy at the other's structure above its own minimum. Its phonon energy is from the cell's curvature along Q about that minimum, and its Huang–Rhys factor counts the phonons in its relaxation. A barrier on the curves is the least classical energy at which the two states meet, with the carrier at its band's edge. Tunnelling or a crossing off the line can make a real activation energy far lower, and a repulsive centre's field adds to it. Marcus's is (released − λ)²/4λ, for the mean relaxation energy λ, where the two are within twofold. A capture is inverted if it releases more than the final charge's relaxation energy. Light's energies are vertical ones, between the level and that band's edge. They're given where they lie in the gap and both charges keep the carrier on the defect, and don't show that it glows. A width is at half height, for a Gaussian. It takes one vibration along the line for all those in the cell, and so is narrower than they would give wherever soft and stiff ones both take part. A cross-section is for direct capture by many phonons alone, into one final structure, and is the coefficient over √(3kT/m), with the density-of-states mass. It leaves out capture through excited or hydrogen-like states, other vibrations, Auger capture and light, so a real one can be far larger. The carrier is taken to be in its band, though many oxides trap holes by themselves. A host's atom between the sites, with an empty site beside it, has sometimes just swung aside by about 1 Å, with its bonds whole. A small v is a vacancy.", "notes_with_values_in_HSE06_unless_they_name_another_method": ["Some of these results are doubtful; see the notes after them."], "band_gap_eV": {"HSE06": 3.02, "DD-r²SCAN": 4.08, "HISS": 4.04, "r²SCAN": 1.79}, "level_above_valence_band_eV": {"HSE06": 0.31, "DD-r²SCAN": 0.84, "HISS": 0.76}, "distance_between_the_minima_u½Å": {"HSE06": 2.27, "DD-r²SCAN": 2.71, "HISS": 3.14}, "longest_move_of_an_atom_Å": {"HSE06": 0.17, "DD-r²SCAN": 0.17, "HISS": 0.21}, "part_of_each_relaxation_energy_from_ions_beyond_the_cell_eV": 0.26, "states": [{"charge": 1, "net_spin_μB": 2, "structure_in_HSE06": "One N lies on a 4-fold site of O, with 2 Ga at 1.99 Å and 1 Zn at 2.07 Å.", "relaxation_is_a_rough_one_from_an_extended_curve_in": "HSE06", "relaxation_energy_eV": {"HSE06": 0.66, "DD-r²SCAN": 0.79, "HISS": 0.95}, "phonon_energy_meV": {"HSE06": 27, "DD-r²SCAN": 26, "HISS": 25}, "Huang_Rhys_factor": {"HSE06": 19.0, "DD-r²SCAN": 24.0, "HISS": 31.0}}, {"charge": 0, "net_spin_μB": 1, "structure_in_HSE06": "One N lies on a 4-fold site of O, with 2 Ga at 1.92 Å and 1 Zn at 1.98 Å.", "relaxation_energy_eV": {"HSE06": 0.84, "DD-r²SCAN": 1.08, "HISS": 1.33}, "phonon_energy_meV": {"HSE06": 30, "DD-r²SCAN": 32, "HISS": 33}, "Huang_Rhys_factor": {"HSE06": 23.0, "DD-r²SCAN": 30.0, "HISS": 36.0}}], "electron_capture": {"reaction": "N_O(+1) + e⁻ → N_O(0)", "centre": "attractive", "energy_released_eV": {"HSE06": 2.71, "DD-r²SCAN": 3.24, "HISS": 3.29}, "Marcus's_barrier_eV": {"HSE06": 1.28, "DD-r²SCAN": 1.42, "HISS": 1.01}, "emitted_light_eV": {"HSE06": 1.87, "DD-r²SCAN": 2.15, "HISS": 1.96}, "its_width_at_0_K_eV": {"HSE06": 0.46, "DD-r²SCAN": 0.51, "HISS": 0.53}, "absorbed_light_that_frees_the_carrier_eV": {"DD-r²SCAN": 4.03}, "doubts_on_the_cross_section": "In HSE06 the capture releases over three times its relaxation energy, where one vibration gives far too little, and other routes usually take over. The coupling along the line is very weak, as it is where symmetry forbids it, so other vibrations, or a band just past the edge, may carry the capture. An attractive centre often captures much faster through its hydrogen-like states.", "direct_multiphonon_cross_section_at_300_K_cm²": {"HSE06": "under 1e-24", "DD-r²SCAN": "under 1e-24", "HISS": "under 1e-24"}, "in_HSE06": {"coupling_eV_per_u½Å": 0.0013, "coupling_taken_at": "N_O(+1)", "Sommerfeld_factor_at_300_K": 6.9}}, "hole_capture": {"reaction": "N_O(0) + h⁺ → N_O(+1)", "centre": "neutral", "energy_released_eV": {"HSE06": 0.31, "DD-r²SCAN": 0.84, "HISS": 0.76}, "barrier_rests_on_an_extended_curve_in": "HSE06 and DD-r²SCAN", "barrier_on_the_curves_eV": {"HSE06": 0.05, "DD-r²SCAN": 0.0, "HISS": 0.02}, "Marcus's_barrier_eV": {"HSE06": 0.06, "DD-r²SCAN": 0.0, "HISS": 0.03}, "emitted_light_eV": {"DD-r²SCAN": 0.06}, "absorbed_light_that_frees_the_carrier_eV": {"HSE06": 1.15, "DD-r²SCAN": 1.93, "HISS": 2.08}, "doubts_on_the_cross_section": "A value over 2.1e-14 cm² passes what s-wave scattering allows at 300 K, so it only shows that the capture is very fast.", "direct_multiphonon_cross_section_at_300_K_cm²": {"HSE06": 2.2e-15, "DD-r²SCAN": 2.7e-14, "HISS": 2e-14}, "its_range_among_the_hybrids_in_decades": 1.1, "in_HSE06": {"coupling_eV_per_u½Å": 0.028, "coupling_taken_at": "N_O(+1)", "Sommerfeld_factor_at_300_K": 1.0, "coefficient_at_300_K_cm³_per_s": 1.8e-08, "cross_section_cm²": {"150 K": 2e-15, "450 K": 2.4e-15}, "its_activation_energy_near_300_K_eV": 0.01}}, "agreement_between_methods": {"the_level_lies": {"in the gap's lower half": "HSE06, DD-r²SCAN and HISS"}, "the_lower_barrier_on_the_curves_is": {"the hole's": "HSE06, DD-r²SCAN and HISS"}, "the_electron's_capture_is": {"inverted": "HSE06, DD-r²SCAN and HISS"}, "the_hole's_capture_is": {"not inverted": "HSE06 and HISS", "inverted": "DD-r²SCAN"}, "range_of_λ_among_the_hybrids_as_percent_of_its_mean": 41}, "atoms_in_HSE06": {"orbital_that_takes_the_carrier": "By Löwdin's projections at x = 0.5 and one k-point, which can make like atoms differ, it has 41% on N1 (mostly p), 15% on O5 (mostly p), 10% on O6 (mostly p) and 7% on Zn1 (mostly d), and 3% on the half of the atoms that is furthest from the defect.", "bonds_and_near_distances_that_change_most_Å_from_+1_to_0": ["Zn1–O6 2.177 → 2.388", "N1–O5 2.78 → 2.93", "Zn1–N1 2.069 → 1.976", "Ga2–N1 1.992 → 1.917", "Ga1–N1 1.991 → 1.917", "In2–O5 2.228 → 2.157", "In1–O5 2.223 → 2.156"], "columns": "atom | place at x = 0, in Å from the defect's middle | move to x = 1, in Å | moments at x = 0 and 1, in μB | Bader charges likewise", "nearest_atoms": ["N1 | 0.00 0.00 0.00 | 0.01 0.01 0.06 | 1.24 0.74 | -0.89 -1.21", "Ga1 | -1.68 1.06 -0.09 | 0.05 -0.07 0.00 | 0.04 0.02 | 1.95 1.93", "Ga2 | 0.07 -1.99 -0.09 | -0.04 0.09 0.00 | 0.04 0.02 | 1.95 1.93", "Zn1 | 1.79 1.04 -0.08 | -0.07 -0.04 -0.05 | 0.11 0.03 | 1.36 1.31", "Zn2 | 0.06 0.04 2.60 | 0.03 0.02 -0.04 | 0.02 0.03 | 1.34 1.34", "O1 | 0.04 -1.89 -2.01 | 0.00 0.00 -0.03 | 0.04 0.02 | -1.32 -1.33", "O2 | -1.61 0.98 -2.02 | -0.01 0.00 -0.02 | 0.04 0.02 | -1.32 -1.33", "O3 | 0.02 -1.85 2.05 | 0.00 -0.01 0.06 | 0.04 0.03 | -1.32 -1.33", "O4 | -1.59 0.95 2.05 | -0.01 0.00 0.06 | 0.04 0.03 | -1.32 -1.33", "O5 | 1.65 0.96 -2.03 | 0.04 0.02 -0.11 | 0.17 0.02 | -1.23 -1.30", "O6 | 1.74 1.01 2.10 | 0.05 0.02 0.16 | 0.10 0.01 | -1.29 -1.34", "In1 | 3.37 0.03 -3.08 | -0.01 0.02 -0.03 | 0.00 0.00 | 1.98 1.98", "In2 | 1.71 2.92 -3.10 | 0.01 -0.02 -0.02 | 0.00 0.00 | 1.98 1.98"]}, "curves_in_HSE06": {"columns": "x | Q in u½Å | the cell's energy in eV above its own minimum, of N_O(+1) | of N_O(0). Brackets mark a point that the curve leaves out, as one charge's electrons are changing their state there or before it, and a dash one that wasn't obtained.", "points": ["-2.17 | -4.93 | 2.624 | (5.841)", "-1.63 | -3.72 | 1.420 | 4.068", "-1.10 | -2.51 | 0.618 | 2.575", "-0.57 | -1.29 | 0.155 | 1.418", "0.00 | 0.00 | 0.000 | 0.575", "0.25 | 0.57 | 0.028 | 0.323", "0.50 | 1.14 | 0.107 | 0.144", "0.75 | 1.71 | 0.228 | 0.036", "1.00 | 2.27 | (0.367) | 0.000", "1.49 | 3.40 | (0.563) | 0.140", "2.02 | 4.61 | – | 0.599", "2.57 | 5.84 | – | 1.397", "3.15 | 7.15 | – | 2.591"]}, "host_crystal": {"primitive_cell_Å": ["6.6346 0.0248 0.0275", "-1.6479 2.8543 0.0000", "1.6985 0.9806 8.6074"], "supercell_matrix": [[-2, -3, 1], [0, 3, -1], [-1, -3, -1]], "nearest_image_Å": 13.2, "means_over_directions_in_r²SCAN": {"optical_permittivity": 4.05, "static_permittivity": 11.9, "mean_longitudinal_optical_phonon_meV": 70}, "masses_of_one_band_and_valley_in_HSE06": {"electron": {"density_of_states": 0.25, "harmonic_mean": 0.25}, "hole": {"density_of_states": 2.1, "harmonic_mean": 1.7}}}, "notes_on_the_results": {"notes_with_values_in_HSE06_unless_they_name_another_method": ["This N_O(+1) lies 0.16 eV above the lowest that was found at that charge, which lies on site 1 of O's 4 kinds (2 Ga and 2 Zn at a mean 1.99 Å in the crystal). The level between the two charges' lowest states, which needs a change of site, is at 0.47 eV from the valence band's edge.", "N_O(+1) is never the lowest charge (a negative U), by at least 0.60 eV: +4 and 0 are equal at 1.07 eV from the valence band's edge, though their lowest states and its own aren't all on one kind of site.", "In r²SCAN a carrier spread over the cell on relaxing, so there are no values."]}, "run_times": ["HSE06 relaxation and search for lower electronic states in our DFT code (168 atoms): 39 s on one H100.", "HSE06 relaxation and search for lower electronic states in our DFT code, 3 runs (168 atoms): 24 to 36 s each on one H200.", "HSE06 in our DFT code: both charges' relaxations, the points of both curves, and the searches for lower electronic states (168 atoms): 228 s on one H200.", "HSE06 relaxation of the perfect supercell, and band edges in the primitive cell, in our DFT code (168 atoms): 20 s on one H200.", "HSE06 electron–phonon couplings with the band edges in our DFT code (168 atoms): 185 s on one H200.", "DD-r²SCAN in our DFT code: both charges' relaxations, the points of both curves, and the searches for lower electronic states (168 atoms): 368 s on one H200.", "DD-r²SCAN relaxation of the perfect supercell, and band edges in the primitive cell, in our DFT code (168 atoms): 27 s on one H200.", "HISS in our DFT code: both charges' relaxations, the points of both curves, and the searches for lower electronic states (168 atoms): 311 s on one H200.", "HISS relaxation of the perfect supercell, and band edges in the primitive cell, in our DFT code (168 atoms): 41 s on one H200.", "r²SCAN in our DFT code: both charges' relaxations, the points of both curves, and the searches for lower electronic states (168 atoms): 724 s on 32 vCPUs (AMD EPYC).", "r²SCAN relaxation of the perfect supercell, and band edges in the primitive cell, in our DFT code (168 atoms): 18 s on 32 vCPUs (AMD EPYC)."]}